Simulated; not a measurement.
{"formula": "Hf2Zr3", "space_group": "C2/c", "property": "relaxed structure and formation energy", "method": {"name": "r²SCAN", "program": "dft", "known_error": "On alloys and other crystals with few anions or none in our tests, it missed measured formation enthalpies by 0.05 eV per atom and volumes by 1.5% on average. Its competing phases and elements may have used any of our builds. Put on one zero, their energies agreed within 0.13 meV per atom in nine of ten, but about one magnetic run in fifty ended in another state."}, "notes": ["A learned potential took the relaxation's first steps, and DFT finished it. No distortion of lower symmetry was looked for, except any that an order of spins or orbitals brings, so the crystal may be unstable against one.", "The values with spin–orbit coupling rest on a further run, with no atom moved. All the others leave it out.", "The hull is built from a list of measured and predicted phases of these elements, in the same method. Most of those were relaxed by a learned potential and then loosely by DFT, which in a few left the potential's cell as it was.", "In our tests the cohesive energies of 22 transition metals missed by 0.4 eV per atom on average, and a compound carries its elements' errors in proportion.", "The states at the Fermi level are averaged over about 0.1 eV.", "A label such as Zr1 counts that element's sites, in the structure's order.", "The formation energy is relative to hcp Hf and ω-Zr (lower in r²SCAN than its usual form).", "Our list of phases has no other structure of this formula, so none was compared."], "structure": {"cell": {"a": 10.721, "b": 5.591, "c": 8.228, "beta": 110.88}, "sites": [["Hf", "8f", 0.1005, 0.1648, 0.4503], ["Zr", "4e", 0, 0.6712, 0.25], ["Zr", "8f", 0.1978, 0.3346, 0.1493]], "relaxed_in": "r²SCAN", "before_relaxation": {"source": "a calculated one from the Alexandria database", "space_group": "C2/c", "cell": {"a": 10.738, "b": 5.581, "c": 8.22, "beta": 111.05}, "sites": [["Hf", "8f", 0.1002, 0.165, 0.4501], ["Zr", "4e", 0, 0.6697, 0.25], ["Zr", "8f", 0.1983, 0.3347, 0.1495]]}}, "values": {"formation_energy_eV_per_atom": 0.012, "energy_above_hull_meV_per_atom": 39, "cohesive_energy_eV_per_atom": 5.95, "band_gap_eV": 0.0, "states_at_fermi_level_per_eV_per_atom": 0.71, "unenhanced_sommerfeld_coefficient_mJ_per_K2_per_mol_of_atoms": 1.66, "density_g_per_cm3": 9.09, "volume_Å3_per_atom": 23.04, "magnetic_order": "none", "formation_energy_with_spin_orbit_eV_per_atom": 0.01, "band_gap_with_spin_orbit_eV": 0.0, "states_at_fermi_level_with_spin_orbit_per_eV_per_atom": 0.71, "dimensions_of_bonding": 3, "is_polar": false, "nearest_neighbours_Å": {"Hf–Zr": 3.15}, "neighbours": {"Hf": "9 Zr at 3.15 to 3.26 Å and 3 Hf (2 at 3.16 and 1 at 3.23 Å) [anticuboctahedron]", "Zr1": "6 Hf (2 at 3.16, 2 at 3.20 and 2 at 3.26 Å) and 6 Zr (2 at 3.16, 2 at 3.18 and 2 at 3.21 Å) [anticuboctahedron]", "Zr2": "6 Hf at 3.15 to 3.23 Å and 6 Zr at 3.16 to 3.24 Å [anticuboctahedron]"}, "lowest_mixture_of_other_formulas": [{"formula": "HfZr2", "space_group": "P6/mmm", "share_of_atoms": 0.9, "formation_energy_eV_per_atom": -0.03, "structure_is_from": "OQMD"}, {"formula": "Hf", "share_of_atoms": 0.1}], "energy_above_that_mixture_meV_per_atom": 39}, "notes_on_the_results": {"notes": ["The relaxed crystal is itself among the listed phases, one from Alexandria.", "No lower state came from starting with parallel spins."]}, "run_times": {"relaxation_and_ground_state": ["The learned potential PET-MAD, first guess at the structure, which DFT may not use (10 atoms): 10 s on 4 vCPUs (AMD EPYC).", "r²SCAN single point, 2 runs (10 atoms): 19 s (48 k-points, spin-polarised) and 24 s (192 k-points, light settings) on 4 vCPUs (AMD EPYC).", "r²SCAN single point, 3 runs (10 atoms): from 11 s (192 k-points, spin-polarised, light settings) to 17 s (400 k-points) on 16 vCPUs (AMD EPYC), summing to 41 s.", "r²SCAN relaxation (10 atoms, 192 k-points, 5 steps): 10 s on 16 vCPUs (AMD EPYC).", "r²SCAN single point with band energies (10 atoms, 192 k-points, bands at 264 k-points): 27 s on 16 vCPUs (AMD EPYC).", "r²SCAN single point with density of states (10 atoms, 98 k-points, 784-point k-mesh for the density of states): 15 s on 16 vCPUs (AMD EPYC).", "r²SCAN+SOC single point with density of states (10 atoms, 98 k-points, 784-point k-mesh for the density of states): 76 s on 16 vCPUs (AMD EPYC).", "Together these used 49 vCPU-minutes."]}}